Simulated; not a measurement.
{"formula": "C30H38N6O4", "space_group": "P-1", "property": "effective masses", "method": {"name": "r²SCAN+rVV10 without spin–orbit coupling or phonons, as the bare bands' conductivity masses, averaged over each edge's carriers at 300 K", "program": "The DFT code and BoltzTraP2 26.3.1"}, "notes": ["A carrier's mass is the harmonic mean over directions.", "The distance to the next band is the least at one k-point, among the states within 0.1 eV of the edge.", "A density-of-states mass gives the effective density of states at 300 K, and can lie under the conductivity mass where a band isn't parabolic.", "Values are capped at 50 mₑ. A heavier mass is only rough, and the interpolation's noise can make it far too light.", "Coordinates of k are in the reciprocal axes of the conventional cell.", "The remaining notes are on the crystal's structure and ground state.", "In a crystal of molecules, the gap in r²SCAN+rVV10 was typically 35 to 45% narrower than by G₀W₀ in our tests."], "structure": {"cell": {"a": 5.171, "b": 7.615, "c": 18.073, "alpha": 84.64, "beta": 80.13, "gamma": 71.51}, "sites": [["C", "2i", 0.0369, 0.2159, 0.0579], ["C", "2i", 0.0456, 1.0168, 0.346], ["C", "2i", 0.0671, 0.0663, 0.4824], ["C", "2i", 0.1782, 0.1746, 0.1276], ["C", "2i", 0.2312, 0.6247, 0.9332], ["C", "2i", 0.2485, 0.8321, 0.3241], ["C", "2i", 0.2537, 0.2279, 0.3939], ["C", "2i", 0.2784, 0.2721, 0.4636], ["C", "2i", 0.3401, 0.4205, 0.6669], ["C", "2i", 0.3654, 0.5923, 0.2438], ["C", "2i", 0.3663, 0.5801, 0.004], ["C", "2i", 0.3819, 0.0095, 0.8212], ["C", "2i", 0.3985, 0.501, 0.7253], ["C", "2i", 0.4448, 1.0152, 0.1173], ["C", "2i", 0.4812, 0.7484, 0.3581], ["H", "2i", -0.0421, 0.8873, 0.7029], ["H", "2i", 0.0037, 0.9093, 0.9558], ["H", "2i", 0.0383, 0.1419, 0.1756], ["H", "2i", 0.0498, 0.1727, 0.7858], ["H", "2i", 0.1774, 0.2477, 0.0096], ["H", "2i", 0.1601, -0.0029, 0.6381], ["H", "2i", 0.1924, 0.5008, 0.9171], ["H", "2i", 0.1569, 0.4869, 0.6409], ["H", "2i", 0.2202, 0.2986, 0.1417], ["H", "2i", 0.2206, 0.5494, 0.0511], ["H", "2i", 0.268, 0.6331, 0.7468], ["H", "2i", 0.3222, 0.2715, 0.3376], ["H", "2i", 0.3098, 0.5358, 0.1979], ["H", "2i", 0.374, 0.6592, 0.8862], ["H", "2i", 0.4049, 0.8839, 0.113], ["H", "2i", 0.3715, 0.3712, 0.477], ["H", "2i", 0.4069, 0.704, 0.0192], ["H", "2i", 0.4254, -0.0344, 0.9357], ["H", "2i", 0.4736, 0.1849, 0.5974], ["O", "2i", 0.1648, 0.1595, 0.8283], ["O", "2i", 0.433, 0.9009, 0.7712], ["N", "2i", 0.1157, 0.0985, 0.406], ["N", "2i", 0.1623, 0.1719, 0.5182], ["N", "2i", 0.1926, 0.7552, 0.2675]], "relaxed_in": "r²SCAN+rVV10", "starting_structure": "a measured one from the Crystallography Open Database"}, "values": {"electron_mass_mₑ": 17, "electron_masses_by_direction_mₑ": {"at 2° from a": 6.5, "at 6° from the normal to the ac plane": 49, "at 4° from the normal to the ab plane": "over 50"}, "electron_density_of_states_mass_mₑ": 11, "effective_density_of_conduction_states_at_300_K_per_cm3": 9.5e+20, "conduction_bottom_at": "zone-boundary point k = (0.5, 0, 0)", "distance_to_the_next_conduction_band_eV": 0.0, "hole_mass_mₑ": 22, "hole_masses_by_direction_mₑ": {"at 9° from the normal to the bc plane": 11, "at 3° from b": 22, "normal to the ab plane": "over 50"}, "hole_density_of_states_mass_mₑ": 8.8, "effective_density_of_valence_states_at_300_K_per_cm3": 6.5e+20, "valence_top_at": "zone-boundary point k = (0, 0.5, 0)", "distance_to_the_next_valence_band_eV": 1.25}, "ground_state": {"method": "r²SCAN+rVV10", "program": "dft", "energy_above_hull_meV_per_atom": 148, "magnetic_order": "none"}, "notes_on_the_results": {"notes": ["Electrons, whose edge lies at the zone-boundary point k = (0.5, 0, 0): 6.50 mₑ at 2° from a, 48.6 at 6° from the normal to the ac plane and 370 at 4° from the normal to the ab plane, with a harmonic mean of 17.0. Their density-of-states mass, with all bands and valleys, is 11.3 mₑ. At the edge's own wavevector, the next band lies 0.04 eV higher. Among the states within 0.1 eV of the edge, that vertical distance falls to zero.", "Holes, whose edge lies at the zone-boundary point k = (0, 0.5, 0): 11.1 mₑ at 9° from the normal to the bc plane, 21.7 at 3° from b and over 100000 normal to the ab plane, with a harmonic mean of 22.1. Their density-of-states mass, with all bands and valleys, is 8.76 mₑ. At the edge's own wavevector, the next band lies 1.35 eV lower. Among the states within 0.1 eV of the edge, that vertical distance falls to about 1.25 eV.", "The remaining notes are on the crystal's structure and ground state.", "Its volume ends 8% smaller than in the measured structure from which it began. The calculation leaves out thermal and zero-point expansion."], "on_the_method": {"known_error": "We have no test on crystals of molecules or on bands as narrow as its electrons' and holes', whose masses depend strongly on the functional, and whose real carriers often hop as small polarons."}}, "run_times": {"this_property": ["r²SCAN+rVV10 single point with band energies, 5 runs (78 atoms, 18 k-points): from 7 s (bands at 2 k-points) to 1.9 min (bands at 320 k-points) on 16 vCPUs, summing to 5.0 min.", "BoltzTraP2, band interpolation and Boltzmann transport (78 atoms, 4 bands, 138 irreducible k-points): 2 s on 4 vCPUs (Intel Xeon).", "Together these used 81 vCPU-minutes."]}}